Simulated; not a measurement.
{"formula": "LiGd2AsS2", "space_group": "Immm", "property": "refractive index and optical absorption", "method": {"name": "r²SCAN by independent particles, moved to HSE06's gap, without excitons, local fields, phonons or spin–orbit coupling", "program": "dft", "known_error": "We have no test on magnets, and in our tests on 54 other crystals with direct gaps over 1.2 eV, it missed the refractive index measured below the gap by 3% on average."}, "notes": ["In a magnet one shift for all transitions is crude, and those within an ion's own shell, which colour many such crystals, are missing. r²SCAN misplaces the f levels of Gd, so the transitions from or to them are unreliable.", "The onsets share the error of HSE06's gap. In our tests on 150 semiconductors to which it gave 1 to 4 eV, HSE06 missed the measured gap by 0.3 eV on average, and was up to about 1 eV too narrow in ionic ones.", "The remaining notes are on the crystal's structure and ground state.", "r²SCAN can choose the wrong magnetic order, or give one to a crystal that really has none."], "structure": {"cell": {"a": 4.08, "b": 5.518, "c": 12.508}, "sites": [["Li", "2a", 0, 0, 0], ["Gd", "4i", 0, 0, 0.3392], ["As", "2d", 0.5, 0, 0.5], ["S", "4j", 0.5, 0, 0.1828]], "relaxed_in": "r²SCAN", "starting_structure": "a calculated one, made by putting other elements into a structure from the Materials Project or the Crystallography Open Database and relaxing it with the learned potential PET-OMat"}, "values": {"refractive_index_at_long_wavelengths": 2.78, "electronic_permittivity": 7.75, "refractive_index_at_589_nm": 3.52, "refractive_index_at_589_nm_by_polarisation": {"along a": 4.06, "along b": 2.94, "along c": 3.57}, "birefringence_at_long_wavelengths": 0.355, "birefringence_at_589_nm": 1.123, "abbe_number": null, "onset_of_direct_absorption_at_1_per_μm_eV": 1.9, "onset_above_band_gap_eV": 0.57, "onset_of_direct_absorption_at_10_per_μm_eV": 2.15, "direct_absorption_at_589_nm_per_μm": 7.7, "efficiency_of_an_ideal_solar_cell_0.5_μm_thick_by_direct_absorption_percent": 15.9}, "ground_state": {"method": "r²SCAN", "program": "dft", "energy_above_hull_meV_per_atom": 48, "magnetic_order": "antiferromagnetic"}, "notes_on_the_results": {"notes": ["Every transition is moved up by 0.30 eV, which makes the least direct gap 1.70 eV, as in HSE06. The band gap in HSE06 is 1.33 eV, and without phonons nothing is absorbed between the two.", "The transition across r²SCAN's least direct gap is forbidden or nearly so: its Kane energy 2|p|²/m is under 0.01 eV. The first transition at that point whose mean Kane energy is 1 eV or more lies 0.20 eV higher.", "Some polarisation reaches 1 per μm at 1.88 eV, and at 2.38 eV all of them do, a spread of 0.49 eV. By axis, it is first reached at 1.88 eV along a, 2.38 eV along b and 2.08 eV along c.", "Up to 9 eV, the mean ε₂, smoothed by 0.1 eV, has peaks of 7.9 at 3.0 eV, 7.9 at 4.8 eV and 8.0 at 6.6 eV.", "Light of 589 nm lies above the direct gap, so the index there is the real part of a complex one, which we haven't tested and which can change fast with the wavelength. The mean index doesn't rise from 656 nm to 486, where it is 3.35 and 3.24, so it has no Abbe number.", "The mean indices, the absorption, its onsets and the efficiency are from n and k averaged over the three principal polarisations, whose permittivities are the eigenvalues of the complex tensor. The electronic permittivity is the mean of those eigenvalues in the static limit, and so needn't be the mean index squared. At 589 nm the three polarisations have indices of 2.94, 3.57 and 4.06, and coefficients 4πk/λ of 0.08, 2.3 and 21 per μm. Where the polarisations differ much, a real film or powder can be far from their mean, depending on its grains' size and orientation.", "Sunlight (AM1.5G) offers 35.2 mA/cm² above the band gap of 1.33 eV, of which a film 500 nm thick on a mirror, with no reflection at its front, absorbs 17.0 by direct transitions. With only the radiative loss of a perfect absorber with that gap, a film's efficiency would be 15.9%. With so indirect a gap a real film also absorbs with a phonon's help, as silicon does, and could be far more efficient.", "The remaining notes are on the crystal's structure and ground state.", "At its size, the gap in r²SCAN is typically 20 to 40% too narrow, by our tests, and can be under half the real one."]}, "run_times": {"this_property": ["HSE06 single point with band energies (12 atoms, 3×3×3 k-mesh, bands at 2 k-points, spin-polarised): 15 s on 16 vCPUs (AMD EPYC).", "PBEsol+U single point (12 atoms, 12 k-points, spin-polarised): 8 s on 4 vCPUs (Intel Xeon).", "HSE06 single point (12 atoms, 3×3×3 k-mesh, spin-polarised): 8 s on 16 vCPUs (AMD EPYC).", "r²SCAN single point with independent-particle optics (12 atoms, 216 k-points, 108-point k-mesh for the optics, 167 bands, k·p interpolation between the k-points, spin-polarised): 49 s on 16 vCPUs (AMD EPYC).", "r²SCAN single point with independent-particle optics (12 atoms, 216 k-points, 1 k-point for the optics, 66 empty bands, spin-polarised): 62 s on 16 vCPUs (Intel Xeon).", "Together these used 36 vCPU-minutes."]}}